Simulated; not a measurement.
{"formula": "In3GaSb4", "space_group": "P-43m", "property": "a calculation that gave no result", "of": {"calculation": "a search for hops in a learned potential", "settings": {"ion": "Sb", "by": "interstitial"}}, "method": {"name": "a search for hops in a learned potential, for the crystal as relaxed in r²SCAN+rVV10", "program": "UPET 0.3.1, and the DFT code"}, "notes": ["The remaining notes are on the crystal's structure and ground state.", "With spin–orbit coupling a gap in r²SCAN+rVV10 is usually too narrow, so it needn't be nearer the real one than the gap without."], "caution": "The crystal's structure or ground state is in some doubt; see the notes after the results.", "structure": {"cell": {"a": 6.418}, "sites": [["In", "3c", 0, 0.5, 0.5], ["Ga", "1a", 0, 0, 0], ["Sb", "4e", 0.2409, 0.2409, 0.2409]], "relaxed_in": "r²SCAN+rVV10", "starting_structure": "an ordered model of a disordered alloy, made by putting other elements into a structure from the Materials Project or the Crystallography Open Database and relaxing it with the learned potential PET-OMat"}, "ground_state": {"method": "r²SCAN+rVV10", "program": "dft", "energy_above_hull_meV_per_atom": 12, "magnetic_order": "none"}, "notes_on_the_results": {"notes": ["No barrier is given for interstitial Sb, since the search in the learned potential failed to reach the saddle of a hop that may decide the barrier, and a second search, in PET-OMat, gave no sound path either. So DFT had no sound path to calculate. The search ran in the learned potential PET-MAD, in a supercell of 64 atoms that repeats every 12.8 Å, with the crystal's lattice held. The interstitial and its saddles were then relaxed again in a cell of 256 atoms (22.2 Å), whose energies are given. The potential has no notion of charge. The interstitial can rest in several forms. Form A is a pair of Sb atoms 2.79 Å apart that share one Sb site. Form B, which is 0.08 eV higher, is at (0.50, 0.50, 0.50), with 4 Sb at 3.03 Å and 6 In at 3.27 Å. Form C, which is 0.24 eV higher, is at (0.15, 0.30, 0.61), with 1 In at 2.70 Å and 2 Sb at 2.78 to 2.83 Å (1 atom of In has moved 1.1 Å). Form D, which is 0.39 eV higher, is at (0.21, 0.21, 0.70), with 3 Sb at 2.96 Å, 1 Ga at 2.99 Å and 3 In at 2.99 to 3.27 Å. Energies are counted from the interstitial's lowest form. The interstitial's lowest hops are one from form A to form B, in which 2 atoms move together, by 1.47 and 1.23 Å, with its saddle at 0.33 eV; one from form A to form C, in which 2 atoms move together, by 2.08 and 1.69 Å, at 0.40 eV; one from form D to form D, of 0.87 Å along ⟨110⟩, at 0.41 eV; one from form A to form C, in which 2 atoms move together, by 2.46 and 1.69 Å, at 0.42 eV; one from form C to form D, of 0.85 Å, at 0.43 eV. Of 40 candidate hops, 19 were followed to a saddle, and 9 of those proved to be several hops in a row. As the potential relaxes them, without DFT, the hops that it followed to a saddle cross the crystal in all three directions at 0.43 eV, which is at best an upper limit. That figure doesn't count as a value. Halfway along, and roughly relaxed by the potential in the smaller cell, 2 hops whose saddles weren't reached lie at 0.19 eV (though its saddle is probably over 0.31) and 0.45 eV. The search broke down there, so that is no result. Their bands had their highest images at 0.70 eV and 10.24 eV when given up, which is no result either. The search was then repeated with PET-OMat as the potential. As the potential relaxes them, without DFT, the hops that it followed to a saddle cross the crystal in all three directions at 0.32 eV. That figure doesn't count as a value. As the potential relaxes it, a form of the interstitial has equivalent places 0.7 Å apart, which the search counts as one. No saddle was sought for the step between them, so if the path needs that step, the barrier may be higher. Every barrier, place, length and energy here, but the perfect crystal's, comes from structures that the learned potential relaxed and DFT didn't. Fixed settings of the search for hops, unless a run says otherwise: BFGS relaxes the defect's forms to 0.015 eV/Å or for 150 steps, whichever comes first. A band starts with 5 to 9 images between its ends, and has springs of 1 eV/Å² and the improved tangent. FIRE moves it to 0.3 eV/Å or for 25 steps, and then, with its top image climbing and looser limits for the others, to 0.04 eV/Å or for 80 steps. A band that passes a resting place is split there. A top image that hasn't settled is then moved on its own, by BFGS. A hop is given up if its ends relax to other places, if over 0.12 eV/Å is left on its top image, or if an atom jumps over 2.2 Å between images. In a larger cell BFGS relaxes each form and saddle to 0.01 eV/Å or for 110 steps, with a saddle kept from moving along its band. Any band still running 120 minutes into the search is stopped, and so is any relaxation at 180 minutes. Within one search, any second potential only recalculates the energies, with no atom moved, and its figures aren't given here.", "The remaining notes are on the crystal's structure and ground state.", "Another structure of this formula, one from Alexandria in space group I-42m, lies 7 meV per atom below the crystal.", "In r²SCAN+rVV10, a gap as narrow as this crystal's is often half the real one, or less."]}, "run_times": {"this_calculation": ["The learned potential PET-MAD, relaxations and nudged elastic bands for an interstitial's hops (65 atoms, at least 19 paths, minima and saddles relaxed again with 257 atoms): 28 min on 16 vCPUs (Intel Xeon).", "The learned potential PET-OMat, relaxations and nudged elastic bands for an interstitial's hops (65 atoms, at least 13 paths, minima and saddles relaxed again with 257 atoms): 28 min on 16 vCPUs (AMD EPYC).", "Together these used 15 vCPU-hours."]}}